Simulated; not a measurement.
{"material": "amorphous SiO₂/largely crystalline HfO₂ with an oxide layer of 50% Be and 50% C, at 3.6×10¹⁴ cations/cm²", "family": "thinner and thicker dipole layers between amorphous silica and largely crystalline hafnia", "design": {"dopant": "Be", "codopant": "C", "share": 50, "cations": 4}, "added_cations_1e14_per_cm2": {"Be": 1.81, "C": 1.81}, "method": "Learned potentials made this structure. NEP89 quenched the two films, and PET-MAD relaxed them, and then, with every mass set to 25 u, melted the middle of the stack at 5000 K, held it at 3200 K for 4.5 ps, cooled it to 1400 K in 9 ps and then to 100 K, and relaxed it. r²SCAN at 500 eV (PAW, Γ point, dipole correction) then relaxed it for up to 12 steps, towards 0.12 eV/Å. Atoms tagged 0 stayed where the potentials put them, and those tagged 2 moved as one body. The undoped stacks' and crystalline oxides' values were calculated beforehand in the DFT code, with the same PAW files. A threshold shift is the vacuum step of a blank, which is the same stack with a layer of HfO₂, less this stack's. In trials with C alone, at eight cations a cell, no chain of bonds joined the silica to the hafnia in 12 of 16 cells. The shift of such a cell is that of two separate faces with the oxide between them, and not of a bonded gate stack. About half of the carbon was free CO₂. The blank's layer has as many cations as this one. What HSE06 adds to the blank is taken from a blank with eight. No cell was tested for whether bonds still join the silica to the hafnia.", "check_against_measurements": "At this dose the method failed its check. With La, Al and Y, mean shifts from the blank were 0.165 V off, where predicting no shift gives 0.166, though the three came out in the measured order. From the stack with no layer, which wasn't the check's zero, they were 0.05 V off. The measured values were interpolated or scaled from other doses, and the other elements and quantities are unchecked at this one. No measured shift was compared for Be. No measured shift was compared for C.", "limits": "There is no silicon channel, gate metal or fixed charge, and the layer was put at the interface by hand. The potentials have no explicit long-range electrostatics. PET-MAD's energies favour large dipoles more than r²SCAN's do, so it probably exaggerates differences between layers. The slab's free faces can set its gap. The melt's height is fixed by an assumed volume for each oxide, which the added thickness mostly repeats.", "note": "This is one small glass. Its step scatters from glass to glass by 0.6 to 1.2 V, depending on the layer, so only the mean of many is a prediction. A state's shares are as the DFT code divides it among the atoms, and another division would give other shares.", "zero_of_the_shifts": "The blank only adds HfO₂ to HfO₂, which should shift nothing, yet its vacuum step lies 0.21 ± 0.05 V from that of the stack with no layer, for an unknown cause. So the zero of these shifts is unsure by about that much, and those from the blank were mostly more negative than the measured ones. This layer's mean shift is negative from the blank and positive from the stack with no layer, so the calculation doesn't show which way it moves a threshold.", "threshold_shift_of_all_cells_V": {"mean": -0.078, "standard_error": 0.097, "cells": 120, "mean_from_the_stack_with_no_layer": 0.145}, "r2SCAN": {"vacuum_step_hafnia_less_silica_eV": -1.009, "slab_gap_eV": 3.735, "highest_filled_state_shares": {"O": 0.96, "Si": 0.0, "Hf": 0.04, "Be": 0.0, "C": 0.0}, "lowest_empty_state_shares": {"O": 0.43, "Si": 0.0, "Hf": 0.57, "Be": 0.0, "C": 0.0}, "threshold_shift_V": -0.982, "largest_force_left_eV_per_angstrom": 0.236, "dopants": {"Be": {"effective_coordination_number": 2.41, "oxygen_bond_angstrom": 1.495, "share_of_its_oxygens_on_Si": 0.6, "share_of_its_oxygens_on_Hf": 0.6}, "C": {"effective_coordination_number": 2.94, "oxygen_bond_angstrom": 1.278, "share_of_its_oxygens_on_Si": 0.5, "share_of_its_oxygens_on_Hf": 0.5}}, "Si_O_Si_bridges": 41, "oxygens_on_one_Si": 14, "O_O_bonds": 0}, "structure_from_the_learned_potentials": {"cell_angstrom": [10.5, 10.5, 28.0], "elements": "O O O Si O O O Si Si Si O O O O Si O O O O O O O O O O Si Si O O O Si Si O Si O O Si O O O Si Si Si O Si O O Si O O O O O O O O Si O Si O O Si Si O Si O Si Si O Si O O O Hf O O Hf O O Hf O O O Hf O O Hf Hf Hf O O Hf Hf O O O Hf Hf O O O O O O O Hf O Hf Hf Hf O O O O O O O Hf O O Hf O O Hf O Hf O O O Hf Hf O Hf O O O O O O O O Hf Hf O O O Be C O O C O O Be", "tags": "1001110110101101100000101001101011100010000010100111001000101100001101112212211111121222211122112122221221111212122211112211211111112121122221211111111111", "positions_angstrom": [[10.451, 3.876, 14.941], [8.244, 7.063, 5.16], [1.873, 1.411, 6.979], [5.12, 10.361, 15.294], [6.474, 9.592, 15.903], [2.36, 6.207, 10.133], [1.326, 9.439, 7.248], [6.39, 6.383, 10.489], [9.795, 2.733, 9.576], [7.905, 9.722, 8.455], [7.18, 10.008, 9.818], [9.821, 8.393, 6.438], [4.966, 5.629, 10.528], [3.979, 9.434, 14.593], [4.308, 3.884, 6.368], [10.314, 0.037, 11.474], [5.906, 2.978, 9.929], [9.495, 9.501, 8.785], [7.973, 9.884, 5.245], [5.726, 4.216, 5.645], [7.394, 2.097, 5.512], [3.8, 10.243, 7.473], [0.715, 1.878, 13.236], [7.485, 3.846, 7.562], [7.309, 5.849, 9.285], [7.238, 3.66, 5.949], [0.405, 1.994, 6.728], [0.474, 2.443, 10.651], [6.875, 1.252, 11.807], [1.698, 5.361, 7.715], [3.121, 8.471, 13.642], [2.68, 9.256, 8.096], [3.368, 3.76, 10.439], [3.196, 10.005, 11.022], [8.401, 2.058, 9.974], [7.784, 0.582, 7.574], [1.443, 4.853, 6.184], [3.001, 4.612, 5.674], [4.53, 0.639, 16.521], [8.394, 4.509, 5.17], [8.338, 4.94, 8.419], [3.43, 1.327, 7.369], [1.965, 6.646, 8.654], [0.536, 7.417, 8.711], [6.105, 9.439, 10.877], [4.382, 4.26, 7.972], [9.475, 4.317, 9.392], [0.031, 8.687, 7.841], [7.431, 8.528, 7.417], [2.408, 9.583, 9.664], [4.746, 10.292, 10.689], [5.823, 0.86, 14.28], [0.649, 3.451, 6.092], [0.347, 5.81, 5.381], [5.926, 7.914, 10.337], [4.195, 2.248, 6.281], [9.213, 5.822, 5.696], [9.158, 5.789, 7.323], [7.155, 2.537, 10.896], [9.852, 1.128, 5.848], [3.309, 8.745, 12.07], [0.816, 1.256, 11.731], [8.248, 0.815, 6.021], [3.086, 7.684, 8.036], [8.273, 8.459, 6.001], [10.147, 2.132, 8.124], [3.446, 5.295, 10.86], [4.455, 3.27, 9.309], [3.798, 1.894, 8.841], [10.331, 2.286, 14.525], [2.373, 0.746, 11.636], [3.058, 5.643, 12.436], [9.106, 1.146, 20.564], [5.183, 9.982, 21.265], [4.603, 6.281, 18.866], [3.909, 2.84, 22.463], [5.382, 6.303, 20.952], [7.417, 5.659, 16.854], [7.275, 6.745, 19.919], [3.873, 4.484, 18.239], [9.914, 6.075, 18.9], [4.567, 4.873, 16.464], [10.076, 6.883, 16.299], [2.802, 7.865, 22.209], [9.478, 8.081, 20.087], [1.014, 4.516, 20.77], [5.276, 2.77, 20.922], [7.736, 1.103, 22.1], [0.345, 6.512, 20.752], [0.474, 1.679, 15.933], [9.326, 4.173, 17.276], [0.676, 3.41, 17.311], [2.562, 4.518, 22.072], [3.363, 9.82, 22.658], [8.835, 3.973, 20.223], [7.596, 8.367, 17.344], [10.444, 2.714, 21.029], [4.093, 0.974, 18.37], [5.981, 8.251, 21.754], [6.831, 6.09, 22.45], [3.768, 4.423, 20.427], [6.296, 4.488, 20.545], [7.391, 4.808, 14.372], [8.696, 9.624, 22.063], [1.108, 8.46, 21.3], [7.924, 7.742, 12.959], [8.943, 8.197, 11.311], [3.791, 8.156, 18.534], [9.037, 5.256, 15.488], [7.957, 7.724, 21.624], [1.562, 8.41, 13.904], [9.105, 2.773, 22.582], [2.508, 2.023, 17.672], [1.431, 2.848, 22.634], [1.532, 6.274, 22.513], [1.086, 0.857, 21.094], [4.963, 2.774, 18.772], [10.427, 7.922, 18.007], [4.817, 5.072, 13.689], [0.266, 2.179, 18.775], [10.193, 9.953, 20.501], [3.836, 7.893, 20.551], [2.638, 9.926, 18.17], [7.547, 0.509, 13.472], [6.12, 0.16, 22.84], [5.958, 5.892, 15.482], [6.634, 9.328, 12.404], [10.206, 9.944, 18.56], [5.012, 9.663, 19.109], [10.343, 8.321, 14.801], [1.075, 0.485, 17.512], [6.54, 7.407, 14.408], [7.868, 4.416, 21.948], [9.392, 6.688, 13.935], [6.399, 1.041, 20.536], [0.56, 9.267, 16.407], [8.823, 1.797, 14.286], [6.63, 2.855, 22.43], [9.261, 6.149, 21.96], [3.786, 1.043, 20.586], [3.987, 6.131, 22.471], [8.159, 5.25, 18.755], [2.661, 1.239, 22.233], [1.978, 4.741, 17.8], [7.581, 3.711, 11.858], [5.406, 7.908, 16.927], [9.657, 9.37, 10.841], [6.538, 8.598, 16.783], [7.033, 6.148, 11.968], [3.753, 6.948, 14.09], [3.909, 5.847, 13.402], [1.694, 7.522, 18.72], [8.826, 9.379, 14.014], [7.265, 4.785, 12.799]]}, "structure_after_r2SCAN": {"cell_angstrom": [10.5, 10.5, 28.0], "elements": "O O O Si O O O Si Si Si O O O O Si O O O O O O O O O O Si Si O O O Si Si O Si O O Si O O O Si Si Si O Si O O Si O O O O O O O O Si O Si O O Si Si O Si O Si Si O Si O O O Hf O O Hf O O Hf O O O Hf O O Hf Hf Hf O O Hf Hf O O O Hf Hf O O O O O O O Hf O Hf Hf Hf O O O O O O O Hf O O Hf O O Hf O Hf O O O Hf Hf O Hf O O O O O O O O Hf Hf O O O Be C O O C O O Be", "tags": "1001110110101101100000101001101011100010000010100111001000101100001101112212211111121222211122112122221221111212122211112211211111112121122221211111111111", "positions_angstrom": [[10.276, 3.938, 15.008], [8.244, 7.063, 5.16], [1.873, 1.411, 6.979], [5.134, 10.363, 15.538], [6.397, 9.62, 16.358], [2.336, 6.208, 10.133], [1.326, 9.439, 7.248], [6.36, 6.385, 10.474], [9.76, 2.719, 9.577], [7.905, 9.722, 8.455], [7.14, 10.008, 9.799], [9.821, 8.393, 6.438], [4.934, 5.633, 10.49], [4.031, 9.413, 14.787], [4.308, 3.884, 6.368], [10.24, 0.092, 11.639], [5.887, 3.005, 9.927], [9.495, 9.501, 8.785], [7.973, 9.884, 5.245], [5.726, 4.216, 5.645], [7.394, 2.097, 5.512], [3.8, 10.243, 7.473], [0.712, 2.005, 13.285], [7.485, 3.846, 7.562], [7.311, 5.852, 9.292], [7.238, 3.66, 5.949], [0.405, 1.994, 6.728], [0.427, 2.438, 10.666], [6.754, 1.261, 11.809], [1.698, 5.361, 7.715], [3.106, 8.539, 13.809], [2.68, 9.256, 8.096], [3.345, 3.765, 10.451], [3.138, 10.016, 11.069], [8.365, 2.057, 10.005], [7.784, 0.582, 7.574], [1.443, 4.853, 6.184], [3.001, 4.612, 5.674], [4.432, 0.764, 16.627], [8.394, 4.509, 5.17], [8.338, 4.94, 8.419], [3.43, 1.327, 7.369], [1.965, 6.646, 8.654], [0.536, 7.417, 8.711], [6.071, 9.435, 10.86], [4.382, 4.26, 7.972], [9.46, 4.306, 9.395], [0.031, 8.687, 7.841], [7.431, 8.528, 7.417], [2.401, 9.56, 9.686], [4.69, 10.26, 10.719], [5.946, 0.737, 14.49], [0.649, 3.451, 6.092], [0.347, 5.81, 5.381], [5.893, 7.914, 10.31], [4.195, 2.248, 6.281], [9.213, 5.822, 5.696], [9.158, 5.789, 7.323], [7.107, 2.542, 10.918], [9.852, 1.128, 5.848], [3.2, 8.848, 12.23], [0.772, 1.317, 11.802], [8.248, 0.815, 6.021], [3.086, 7.684, 8.036], [8.273, 8.459, 6.001], [10.147, 2.132, 8.124], [3.424, 5.306, 10.861], [4.436, 3.279, 9.314], [3.798, 1.894, 8.841], [10.212, 2.368, 14.518], [2.312, 0.779, 11.639], [3.026, 5.724, 12.419], [8.563, 1.252, 20.671], [4.64, 10.089, 21.372], [4.075, 6.44, 18.931], [3.366, 2.946, 22.569], [4.839, 6.409, 21.059], [7.171, 5.626, 16.867], [6.77, 6.789, 20.024], [3.505, 4.602, 18.302], [9.409, 6.191, 19.001], [4.322, 5.017, 16.577], [9.831, 6.92, 16.369], [2.259, 7.972, 22.316], [8.913, 8.198, 20.205], [0.471, 4.622, 20.876], [4.733, 2.876, 21.029], [7.193, 1.209, 22.207], [-0.198, 6.618, 20.859], [0.18, 1.712, 15.954], [9.063, 4.238, 17.365], [0.383, 3.458, 17.362], [2.019, 4.625, 22.178], [2.82, 9.927, 22.764], [8.313, 4.065, 20.324], [7.598, 8.243, 17.558], [9.901, 2.82, 21.136], [3.701, 1.038, 18.405], [5.438, 8.358, 21.861], [6.288, 6.197, 22.556], [3.225, 4.529, 20.533], [5.754, 4.595, 20.652], [7.235, 4.864, 14.383], [8.153, 9.73, 22.169], [0.565, 8.567, 21.406], [7.845, 7.704, 13.01], [8.912, 8.191, 11.368], [3.086, 8.22, 18.72], [8.83, 5.289, 15.566], [7.414, 7.831, 21.73], [1.579, 8.474, 14.23], [8.562, 2.879, 22.689], [2.123, 2.063, 17.684], [0.888, 2.955, 22.741], [0.99, 6.381, 22.62], [0.543, 0.963, 21.201], [4.492, 2.86, 18.884], [9.744, 8.06, 18.073], [4.681, 5.045, 13.752], [-0.108, 2.251, 18.838], [9.65, 10.059, 20.608], [3.293, 7.999, 20.658], [2.235, 10.002, 18.054], [7.524, 0.483, 13.432], [5.577, 0.266, 22.947], [5.736, 5.979, 15.539], [6.604, 9.312, 12.38], [9.762, 10.069, 18.681], [4.45, 9.707, 19.21], [10.239, 8.299, 14.878], [0.623, 0.553, 17.58], [6.487, 7.472, 14.477], [7.325, 4.523, 22.054], [9.326, 6.682, 13.964], [5.856, 1.148, 20.642], [0.022, 9.362, 16.513], [8.748, 1.864, 14.125], [6.087, 2.962, 22.537], [8.718, 6.255, 22.066], [3.243, 1.15, 20.693], [3.444, 6.237, 22.578], [7.712, 5.326, 18.827], [2.118, 1.346, 22.34], [1.637, 4.852, 17.827], [7.527, 3.717, 11.882], [5.48, 7.691, 16.974], [9.644, 9.381, 11.033], [6.495, 8.477, 16.992], [6.945, 6.149, 11.976], [3.716, 6.97, 14.129], [3.834, 5.87, 13.424], [1.08, 7.696, 18.904], [8.755, 9.365, 14.031], [7.177, 4.786, 12.826]]}, "run_times": ["melt and quench of 2 cells with the learned potential PET-MAD, 64 runs (154 atoms): 2,190 to 4,213 s each on 4 vCPUs (AMD EPYC, Intel Xeon).", "r²SCAN relaxation, 121 runs (154 atoms): 111 to 4,008 s each on 16 vCPUs (AMD EPYC, Intel Xeon).", "HSE06 single point, 4 runs (154 atoms): 328 to 388 s each on 16 vCPUs (AMD EPYC)."]}